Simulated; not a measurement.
{"formula": "SrAuAl2", "space_group": "Cmcm", "property": "Bader charges", "method": {"name": "r²SCAN, with Bader's analysis of the density", "program": "our DFT code", "known_error": "In our tests on over 100 crystals, our DFT code's and VASP's mean charges of an element differed by 0.01 e in the median, and by about 0.3 e at most, in perchlorates, where our DFT code's match a calculation with all the electrons."}, "notes": ["Sites are numbered by element in the order of the structure's list, and are given only where an element's atoms differ by 0.05 e or more.", "A Bader charge is not an oxidation state: in a salt it's usually smaller, and in an alloy it also counts how the atoms share the space.", "Our own script averages the atoms' charges, and gives any maximum of the density on a bond between two like atoms of a non-metal or metalloid to those atoms.", "Electrons between the atoms, as in an electride, count as an atom's unless the density has a maximum there.", "The values leave out spin–orbit coupling."], "caution": "The crystal's structure or ground state is in some doubt; see the notes after the results.", "structure": {"cell": {"a": 4.535, "b": 16.813, "c": 9.486}, "sites": [["Sr", "4a", 0, 0, 0], ["Sr", "4c", 0, 0.1971, 0.25], ["Au", "8f", 0, 0.3514, 0.513], ["Al", "4c", 0, 0.398, 0.25], ["Al", "4c", 0, 0.5619, 0.25], ["Al", "8f", 0, 0.1923, 0.6047]], "relaxed_in": "r²SCAN", "starting_structure": "a calculated one from the Alexandria database"}, "values": {"mean_charges_e": {"Sr": 1.34, "Au": -2.62, "Al": 0.64}, "charges_of_unlike_sites_e": {"Sr1": 1.38, "Sr2": 1.3, "Al1": 0.71, "Al2": 0.24, "Al3": 0.81}, "mean_basin_volumes_Å3": {"Sr": 18.8, "Au": 36.0, "Al": 17.8}}, "ground_state": {"method": "r²SCAN", "program": "our DFT code", "energy_above_hull_meV_per_atom": 66, "magnetic_order": "none"}, "notes_on_the_results": {"notes": ["The remaining notes are on the crystal's structure and ground state.", "Another structure of this formula, one from Alexandria in space group Cmcm too but with its atoms arranged differently, lies 51 meV per atom below the crystal."]}, "run_times": {"this_property": ["Our DFT code, r²SCAN single point with Bader charges (16 atoms, 270 k-points): 14 s on 16 vCPUs (AMD EPYC)."]}}